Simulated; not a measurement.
{"film": "amorphous In–Ga–Zn oxide (In:Ga:Zn = 3:2:1)", "defect": "one H in an oxygen vacancy", "method": "Plane-wave PAW DFT in VASP 6.6.1, with the potentials In_d, Ga_d_GW, Zn, O and H, at 450 eV, in a periodic amorphous cell of about 72 metal atoms, made self-consistent at the one k-point (¼, ¼, ¼). Each run begins with a rough one in PBEsol, which in a charged cell gives a BRMIX warning, as it starts from neutral atoms. Every run is a single point at a structure that r²SCAN relaxed in our DFT code, in a cell that a learned potential had quenched. A defect's structure is a minimum from a search about one site. It needn't be the lowest there, nor its charge the stable one. The cell has one defect for about 100 O, and a uniform background cancels any charge. Its O are matched to the perfect film's by the least movement, which also names any vacant site, and a distance from the defect is from the nearest of that site and its H. r²SCAN and LAK are meta-GGAs, and HSE06 is a screened hybrid. A shift is a core electron's binding energy, as XPS sees it, less its element's mean in the perfect cell. An initial-state shift has no hole, and is that of the depth of r²SCAN's 1s level, for the metals too. A shift with the hole comes from the cost in total energy of taking an electron from one atom's O 1s, In 3d, Ga 2p or Zn 2p shell and out of the cell, while the valence electrons relax, without spin, and the atoms and the other core electrons are held. That cost less the 1s level's depth is set against its mean over eight O, or two atoms of that metal, drawn at random from the perfect cell, and the difference is added to the initial-state shift. A defect's cell is aligned with the perfect one on the levels of the half of the atoms that lie furthest from the defect. The atoms described are any hydroxyl's O, the nearest metal to any H on metal and, where electrons are trapped, the nearby metal or pair of metals whose spheres gain most s electrons in r²SCAN. Beside an H, those must also match the metals that hold the electrons in our DFT code. If that leaves no O or no metal, the most changed one is added, which is that within 4 Å whose 1s level the defect moves most, up or down. In, Ga and Zn count as bonded to O within 2.65, 2.35 and 2.5 Å, and to H within 2.45, 2.2 and 2.25, and H to O within 1.3.", "film's_making": "The film is modelled by 8 cubic, periodic and stoichiometric cells of 174 atoms, with no surface and no hydrogen of their own. A learned potential cooled each from a melt, at 10 K/ps from 1,900 to 700 K, at no pressure. r²SCAN relaxed the cells to zero pressure, though a cube keeps a shear stress of about 1 GPa, and aged them: it put a vacancy (neutral, and +2) or a proton at each O, or a hydride beside each metal atom, relaxed, undid that and relaxed again, and kept any form that was over 0.04 eV lower with no O–O or metal–metal bond. A wider search can still find lower ones. A sputtered or ALD film isn't made so, and its structure may differ.", "known_errors": "An initial-state shift can have the wrong sign beside a defect: in our first 450 or so defects, r²SCAN's hole added 0.4 to 1.0 eV at a hydroxyl, and took 0.3 to 1.0 eV from a metal with trapped electrons, 0.2 ± 0.1 from a hydride's metal and 0.1 ± 0.2 from an O beside a vacancy. Beside a charged defect that was alone, with no free carriers, the shifts would be roughly 0.2 eV higher for each positive charge and lower for each negative one, which can be 100% of them, and that isn't added. The few drawn atoms leave the zero of the shifts with a hole unsure by about 0.04 eV, or 8% of a shift of 0.5 eV. In five defects' cells, a cutoff of 600 eV or four k-points moved r²SCAN's shifts by at most 0.01 eV, or 2% of their mean size. Between gases, such shifts were within about 5% of those of PySCF with all electrons, though each metal had only two or three gases. No larger cell was tried, and no second code has repeated a film.", "lab_check": "Against hydroxyls' measured O 1s shifts in eight crystalline hydroxides and oxyhydroxides, r²SCAN's were 14% (0.16 eV) off on average, mostly too small, which passes our bar of 25%. LAK's and HSE06's were 12% off. In amorphous InGaZnO₄, ZnGa₂O₄ and ZnAl₂O₄, seven separations of O 1s from a metal's line, less the same in that metal's own oxide, were 92% (0.23 eV) off in r²SCAN, which misses that bar, though the sources themselves scatter by 0.1 to 0.3 eV. The shifts of metal–metal bonds in GaSe and InSe had the right sign and were 33% too small, but are too few for a test. No shift at a vacancy or a hydride was checked.", "series": "XPS shifts: single H atoms in oxygen vacancies in amorphous In–Ga–Zn oxide (In:Ga:Zn = 3:2:1)", "cell": {"name": "cell 6, site 150", "atoms_with_no_defect": "In36 Ga24 Zn12 O102", "side_Å": 13.09, "film's_density_g/cm³": 6.15}, "charge": "+1", "hydrogen_is": "H on metal", "metals_about_the_vacant_site_in_the_perfect_film": "InGaZn", "atoms_within_4_Å_of_the_defect_or_described_below,_by_their_numbers_in_this_cell,_xyz_in_Å": "the vacant site: -0.09 0.21 0.44; H 173: 0.00 0.00 0.00; Zn 64: 1.36 -0.90 0.14; Ga 59: -0.78 1.22 -0.93; In 5: 0.72 1.60 2.12; O 94: 0.30 2.51 0.35; O 153: -1.86 -0.13 -1.67; O 86: 2.06 0.04 1.79; O 106: -1.74 -1.92 0.51; O 128: 0.46 1.82 -2.15; O 171: -2.81 1.00 1.39; O 115: -0.74 0.77 3.40; Ga 46: -1.78 -1.98 -1.65; O 141: -0.01 -2.44 -2.02; Ga 44: -2.96 -0.84 1.39; O 124: 1.58 -2.80 0.46; O 93: 3.15 -0.57 -0.61; O 162: -2.07 2.61 -0.90; In 7: 2.04 2.81 -1.09; O 117: 0.02 -2.10 3.28; In 19: -0.56 -3.28 1.69; Zn 66: 1.87 -1.50 3.16; Ga 47: -2.33 1.74 3.05; In 11: -1.23 3.99 0.63", "atoms": [{"line": "O 1s of atom 94", "is": "the most changed O within 4 Å", "neighbours_(and_how_many_O_each_metal_has)": "In at 2.03 Å (4 O), Ga at 2.12 Å (4 O), In at 2.15 Å (6 O), In at 2.28 Å (5 O)", "from_the_defect_Å": 2.33, "in_the_perfect_film": "In at 2.06 Å (5 O), In at 2.07 Å (6 O), In at 2.13 Å (5 O)", "moved_from_there_Å": 0.53, "initial-state_shift_in_r²SCAN_eV": 0.74, "of_which_the_change_from_the_perfect_film_eV": 1.07, "shift_with_the_hole_eV": {"r²SCAN": 0.6, "LAK": 0.6, "HSE06": 0.63}}, {"line": "Zn 2p of atom 64", "is": "the nearest metal to an H on metal", "neighbours": "O at 1.93, 1.97 and 2.03 Å; H at 1.64 Å; nearest metal Zn at 3.12 Å", "from_the_defect_Å": 1.64, "in_the_perfect_film": "O at 1.88, 1.93, 1.98 and 2.12 Å; nearest metal In at 3.05 Å", "moved_from_there_Å": 0.12, "initial-state_shift_in_r²SCAN_eV": 0.9, "of_which_the_change_from_the_perfect_film_eV": 0.59, "shift_with_the_hole_eV": {"r²SCAN": 0.48, "LAK": 0.46, "HSE06": 0.49}}], "other_atoms_within_4_Å": {"columns": "the atom (and its neighbours), its distance from the defect in Å, its initial-state shift in r²SCAN, and the change in that from the perfect film, in eV", "rows": ["Ga 59 (4 O and 1 H, was 4 O) 1.72 0.38 0.54", "In 5 (4 O, was 5 O) 2.33 0.50 0.66", "O 153 (InGa2) 2.50 0.20 0.00", "O 86 (In2Zn2, was In3Zn2) 2.54 0.22 0.33", "O 106 (In2Ga2) 2.64 0.01 0.02", "O 128 (In2Ga) 2.86 0.04 0.08", "O 171 (InGa2) 2.99 0.39 0.09", "O 115 (In2Ga2) 3.08 0.56 0.19", "Ga 46 (5 O) 3.13 0.06 -0.01", "O 141 (InGa2) 3.16 0.51 0.00", "Ga 44 (4 O) 3.21 0.29 0.01", "O 124 (In3Zn) 3.24 0.41 0.03", "O 93 (InGaZn) 3.26 0.43 0.04", "O 162 (In3Ga) 3.38 0.16 -0.09", "In 7 (5 O) 3.64 0.39 0.31", "O 117 (InGaZn) 3.67 0.34 -0.06", "In 19 (6 O) 3.73 0.11 -0.04", "Zn 66 (4 O) 3.76 0.18 -0.04", "Ga 47 (4 O) 3.77 0.29 0.12", "In 11 (6 O) 3.95 0.23 0.20"]}, "initial-state_shifts_in_r²SCAN_of_the_cell's_101_O": {"mean_change_from_the_perfect_film_of_the_12_within_4_Å_eV": 0.14, "greatest_eV": {"here": 0.74, "at_the_same_sites_in_the_perfect_film": 0.77}, "number_over_+0.8_eV": {"here": 0, "at_the_same_sites_in_the_perfect_film": 0}}, "rough_addition_to_the_shifts_beside_the_defect_if_it_were_alone,_with_no_background_or_free_carriers,_as_a_point_charge_in_the_film's_calculated_static_permittivity_eV": 0.18, "mean_seconds_for_one_hole_on_16_vCPUs,_with_the_last_two_starting_from_r²SCAN's_orbitals": {"the start in PBEsol": 210, "r²SCAN": 370, "LAK": 634, "HSE06": 3176}, "run_times": ["r²SCAN ground state, with core levels and field gradients, in VASP, 2 runs (174 atoms): 556 to 574 s each on 16 vCPUs (AMD EPYC, Intel Xeon).", "single points with a core hole in r²SCAN, then LAK, then HSE06, in VASP, 2 runs (174 atoms): 3,177 to 5,608 s each on 16 vCPUs (AMD EPYC, Intel Xeon).", "LAK ground state, with core levels and field gradients, in VASP (174 atoms): 588 s on 16 vCPUs (AMD EPYC).", "HSE06 ground state, with core levels and field gradients, in VASP (174 atoms): 4,199 s on 16 vCPUs (AMD EPYC)."]}